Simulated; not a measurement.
{"formula": "NaSrVS4", "space_group": "P2_1/m", "property": "band gap", "method": {"name": "HSE06, without phonons or spin–orbit coupling, but for the values that name the coupling", "program": "dft", "known_error": "We have no test on such crystals, and in our tests on other compounds of early transition metals HSE06 was usually wider than the measured gap, mostly an edge of absorption, by 0.4 to 1.0 eV."}, "notes": ["Coordinates of k are in the reciprocal axes of the conventional cell."], "values": {"band_gap_eV": 2.12, "gap_type": "indirect", "valence_top_at": "zone-boundary point k = (0.5, 0, −0.5)", "conduction_bottom_at": "Γ", "least_direct_gap_eV": 2.2, "least_direct_gap_at": "Γ", "band_gap_with_spin_orbit_eV": 2.12}, "structure": {"cell": {"a": 6.572, "b": 6.653, "c": 8.131, "beta": 108.57}, "sites": [["Na", "2e", 0.2169, 0.25, 0.0479], ["Sr", "2e", 0.2708, 0.25, 0.5695], ["V", "2e", 0.7757, 0.25, 0.1956], ["S", "2e", 0.5784, 0.25, 0.3645], ["S", "2e", 0.6009, 0.25, 0.9284], ["S", "4f", 0.0081, 0.0013, 0.7426]], "relaxed_in": "r²SCAN", "starting_structure": "a calculated one from the Alexandria database"}, "ground_state": {"method": "r²SCAN", "program": "dft", "energy_above_hull_meV_per_atom": 17, "band_gap_eV": 1.41, "magnetic_order": "none"}, "notes_on_the_results": {"notes": ["Spin–orbit coupling doesn't change the gap in r²SCAN on this structure, and so is taken not to change HSE06's.", "The remaining notes are on the crystal's structure and ground state.", "The crystal lies 17 meV per atom above another structure of this formula, one built by analogy with a form of NaBaVS₄, in space group P2_1/c."]}, "run_times": {"this_property": ["HSE06 single point with band energies (14 atoms, 54 k-points, bands at 7 k-points): 42 s on 16 vCPUs (Intel Xeon).", "r²SCAN+SOC single point with band energies (14 atoms, 30 k-points, with a search for the band edges over many further k-points): 14 s on 16 vCPUs (Intel Xeon).", "Together these used 15 vCPU-minutes.", "Of these, the runs added for a study of the band edges with spin–orbit coupling (methods run: r²SCAN+SOC) used 3.7 vCPU-minutes.", "A calculation may also rest on runs that weren't added for it."]}}